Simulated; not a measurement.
{"formula": "K4Fe2O5", "space_group": "P2_1/c", "property": "magnetic ground state among collinear orders", "method": {"name": "r²SCAN+U (U = 2.5 eV on Fe)", "program": "dft", "known_error": "On oxides and halides with a U in our tests, it told rightly whether a magnet has a net moment or is an antiferromagnet in 158 of 184, missed measured ordered moments by 0.3 μB on average, and gave an order to 10 of 11 that really have none. Its competing phases and elements may have used one too. Put on one zero, their energies agreed within 0.13 meV per atom in nine of ten, but about one magnetic run in fifty ended in another state."}, "notes": ["The moments are spins alone, and a site's is that within a sphere whose radius is about 0.4 of its atom's shortest bond.", "A label such as O3 counts that element's sites, in the structure's order.", "In our tests on oxides, the gap in r²SCAN with a U missed measured ones by 0.5 eV on average, and was about as often too wide as too narrow."], "caution": "Some of these results are doubtful; see the notes after them.", "structure": {"cell": {"a": 6.401, "b": 5.923, "c": 9.972, "beta": 103.51}, "sites": [["K", "4e", 0.2332, 0.1213, 0.4836], ["K", "4e", 0.4043, 0.5913, 0.6629], ["Fe", "4e", 0.0932, 0.6135, 0.3449], ["O", "2a", 0, 0, 0], ["O", "4e", 0.0996, 0.1455, 0.7301], ["O", "4e", 0.3633, 0.7341, 0.403]], "relaxed_in": "r²SCAN+U (U = 2.5 eV on Fe)", "starting_structure": "a calculated one from the Materials Project"}, "values": {"magnetic_order": "antiferromagnetic", "kind_of_order_is_decided_in_this_method": true, "net_moment_μB_per_formula_unit": 0.0, "site_moments_μB": {"Fe": [3.63, -3.63], "O3": [0.24, -0.24]}, "list_of_orders": [{"order": "spins opposed in all of the Fe–Fe pairs at 3.56 Å, all at 3.85 Å and none at 5.56 Å", "energy_meV_per_magnetic_atom": -189}, {"order": "the ground state's order (spins opposed in all of the Fe–Fe pairs at 3.56 Å, all at 3.85 Å and all at 5.56 Å)", "energy_meV_per_magnetic_atom": -189}, {"order": "spins opposed in half of the Fe–Fe pairs at 3.56 Å, all at 3.85 Å and none at 5.56 Å", "energy_meV_per_magnetic_atom": -138}, {"order": "spins opposed in half of the Fe–Fe pairs at 3.56 Å, all at 3.85 Å and all at 5.56 Å", "energy_meV_per_magnetic_atom": -138}, {"order": "parallel spins", "energy_meV_per_magnetic_atom": 0}]}, "ground_state": {"method": "r²SCAN+U", "program": "dft", "energy_above_hull_meV_per_atom": 0}, "notes_on_the_results": {"notes": ["By their coarse meshes of k-points, the list's energies can be several meV off.", "Learned potentials relaxed some other structures of this formula and put them higher, and DFT didn't calculate them, so one may still be lower.", "Spins are opposed in all of the Fe–Fe pairs at 3.57 Å and in all at 3.81 Å. The spins form alternating (001) layers, 1.8 to 3.0 Å apart. The pairs that O bridges at over 140° are Fe–O–Fe at 3.81 Å (180°), all opposed.", "This is the lowest state found from 15 collinear starts. The list's distances and energies, per Fe, are from rougher runs with fewer k-points, on the structure relaxed from parallel spins. With the two compared states relaxed and with the full k-points, this state lies 200 meV per Fe below parallel spins. The order that is lowest in the list has no final run to set against this one, so the pattern of the opposed spins is in doubt. The list leaves out further states, from −111 up."]}}